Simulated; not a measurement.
{"formula": "Cs2LiYCl6", "space_group": "Fm-3m", "property": "electronic permittivity and Born charges", "method": {"name": "HSE06 perturbation theory, with the ions held, on the structure from r²SCAN+rVV10", "program": "dft", "known_error": "In our tests of HSE06 on 19 crystals without moments, the electronic permittivity was typically 2% from the measured one, and at worst 35% too low."}, "notes": ["The indices and the reflectance, at normal incidence, hold well below the gap and above the vibrations, and the polarisability is by Clausius and Mossotti's relation.", "Tensors have x along a and y in the plane of a and b, and a Born tensor is that of the atom at its site's listed position, with a row for each direction of the field.", "The structure's stability wasn't tested in HSE06.", "The remaining notes are on the crystal's structure and ground state.", "The gap of a halide in r²SCAN+rVV10 is typically 25 to 35% too narrow, by our tests."], "values": {"electronic_permittivity": 2.82, "refractive_index": 1.68, "principal_refractive_indices": [1.68, 1.68, 1.68], "birefringence": 0.0, "reflectance_below_the_gap": 0.064, "electronic_polarisability_Å3_per_formula_unit": 25.3, "electronic_permittivity_tensor": [[2.82, 0, 0], [0, 2.82, 0], [0, 0, 2.82]], "born_charges_e": [{"site": "Cs", "mean": 1.33}, {"site": "Li", "mean": 1.4}, {"site": "Y", "mean": 3.47}, {"site": "Cl", "mean": -1.25, "tensor": [[-1.95, 0, 0], [0, -0.91, 0], [0, 0, -0.91]]}]}, "measured": ["Measured: refractive index 1.81 (at 305 nm)."], "structure": {"cell": {"a": 10.387}, "sites": [["Cs", "8c", 0.25, 0.25, 0.25], ["Li", "4a", 0, 0, 0], ["Y", "4b", 0.5, 0.5, 0.5], ["Cl", "24e", 0.2474, 0, 0]], "relaxed_in": "r²SCAN+rVV10", "starting_structure": "a measured one from the Crystallography Open Database"}, "ground_state": {"method": "r²SCAN+rVV10", "program": "dft", "energy_above_hull_meV_per_atom": 0, "magnetic_order": "none"}, "run_times": {"this_property": ["HSE06 single point (10 atoms, 2×2×2 k-mesh): 7 s on 16 vCPUs (Intel Xeon).", "HSE06 DFPT permittivity and Born charges with their ground state (10 atoms, 2×2×2 k-mesh, further k-points of its own for the field's response): 34 s on 16 vCPUs (Intel Xeon).", "Together these used 11 vCPU-minutes."]}}